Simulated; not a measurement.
{"formula": "MgZn2WN4", "space_group": "I-42m", "property": "second-order optical susceptibility", "method": {"name": "r²SCAN perturbation theory to third order, for the electrons at low frequency with the ions held", "program": "The DFT code, with our own scripts for the figures over directions", "known_error": "In our tests on 17 crystals with gaps over 1.5 eV in r²SCAN, a main entry was typically 15% from the one measured with infrared light and at worst 3 times it, in NaNO₂, and small entries were far rougher."}, "notes": ["The response has local fields but no excitons, and keeps r²SCAN's own gap, which is about 2.9 eV on its k-mesh, though a mesh can miss the band edges.", "d is half of χ⁽²⁾, in Voigt's notation with x, y and z along a, b and c. Symmetry, and Kleinman's at low frequency, gives the entries that aren't listed, and all change sign in the inverted crystal.", "A powder's d is Kurtz and Perry's root mean square over orientations, which ignores phase matching. The largest d is a size, without its sign.", "A direction in square brackets is a lattice vector's.", "The values leave out spin–orbit coupling.", "The remaining notes are on the crystal's structure and ground state.", "The gap in r²SCAN is typically 20 to 30% too narrow, by our tests."], "structure": {"cell": {"a": 4.699, "c": 8.965}, "sites": [["Mg", "2a", 0, 0, 0], ["Zn", "4d", 0, 0.5, 0.25], ["W", "2b", 0, 0, 0.5], ["N", "8i", 0.2305, 0.2305, 0.3804]], "relaxed_in": "r²SCAN", "starting_structure": "a calculated one from the Alexandria database"}, "values": {"powder_d_pm_per_V": 13.2, "largest_d_with_pump_and_harmonic_polarised_alike_pm_per_V": 18.0, "light_polarised_for_that_d": "along [221]", "d_pm_per_V": {"d14": -15.6}, "refractive_indices_for_light_polarised": {"across c": 2.367, "along c": 2.527}, "miller_ratio_pm_per_V": 0.115}, "ground_state": {"method": "r²SCAN", "program": "dft", "energy_above_hull_meV_per_atom": 10, "magnetic_order": "none"}, "notes_on_the_results": {"notes": ["Miller's ratio is the powder's d over the cube of the mean linear susceptibility. The run bounds its own numerical error at 0.01 pm/V in an entry of d."]}, "run_times": {"this_property": ["r²SCAN DFPT Raman tensors and χ⁽²⁾ with their ground state (8 atoms, 5×5×5 k-mesh, further k-points of its own for the field's response): 30 s on 16 vCPUs (Intel Xeon)."]}}